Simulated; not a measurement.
{"formula": "La3Mg2Ag", "space_group": "P4/mmm", "property": "optical response and colour of a metal", "method": {"name": "r²SCAN", "program": "dft", "known_error": "In our tests on 21 metals, its reflectance near 633 nm missed the measured one by 4 percentage points in the median, but by 19 to 28 in copper, TiN and AuAl₂, and in an earlier test by 38 in VN."}, "notes": ["The spectrum is that of independent particles, without local fields or spin–orbit coupling. The free electrons' damping isn't calculated, but taken as 0.1 eV. The transitions between bands are smeared by 0.1 eV, and their lifetimes, which would smooth peaks and dips, are left out.", "A reflectance is a flat surface's at normal incidence, and the colour is that of its mirror reflection in daylight. They and ε are means over polarisations. The film is free-standing and has that mean ε, and the sunlight is AM1.5G. The sphere is far smaller than the wavelength, and a value for a range is a mean over photon energy. The dip is the lowest clear local minimum from 390 to 750 nm, and its place is only rough.", "These are the figures of the magnetic order that is given, and can change much with that order. The plasma energy and colour can be far off if the moments are false. r²SCAN misplaces the f levels of La, so the transitions from or to them are unreliable.", "The lowest plasmon is taken as the first energy at which ε₁ rises through zero with an ε₂ under 2, or under 5 if that zero is sharp. The strongest peak of energy loss can lie far higher."], "caution": "The crystal's structure or ground state is in some doubt; see the notes after the results.", "values": {"unscreened_plasma_energy_of_free_electrons_eV": 3.26, "least_unscreened_plasma_energy_over_polarisations_eV": 2.99, "polarisation_of_plasmon_and_onset": "across c", "lowest_plasmon_eV": 4.91, "interband_onset_eV": null, "width_of_clear_window_above_plasmon_eV": 0.0, "reflectance_percent": {"450 nm": 52, "550 nm": 53, "633 nm": 60, "650 nm": 61}, "permittivity_at_633_nm": {"ε1": -7.0, "ε2": 15}, "dip_in_reflectance": {"wavelength_nm": 550, "reflectance_percent": 53}, "interband_ε2": {"0.5 eV": 56, "0.75 eV": 38, "1 eV": 31, "1.25 eV": 30, "1.5 eV": 25, "2 eV": 14, "3 eV": 9.3, "5 eV": 3.8}, "plasmonic_quality_−ε1/ε2_at_633_nm": 0.46, "colour_CIELAB": {"L*": 79, "a*": 1, "b*": 2, "C*": 2}, "sunlight_absorbed_by_an_opaque_piece_percent": 40, "daylight_through_a_10_nm_film_percent": 30, "width_of_hyperbolic_range_eV": 0.0, "absorption_of_a_small_sphere_in_water_um2_per_um3": {"400 to 700 nm": 22, "700 to 1350 nm": 5.4}, "mean_interband_ε2_from_800_to_2500_nm": 34}, "structure": {"cell": {"a": 3.93, "c": 11.709}, "sites": [["La", "1a", 0, 0, 0], ["La", "2g", 0, 0, 0.3444], ["Mg", "2h", 0.5, 0.5, 0.1682], ["Ag", "1d", 0.5, 0.5, 0.5]], "relaxed_in": "r²SCAN", "starting_structure": "a calculated one from the Alexandria database"}, "ground_state": {"method": "r²SCAN", "program": "dft", "energy_above_hull_meV_per_atom": 11, "magnetic_order": "ferromagnetic", "kind_of_order_is_decided_in_this_method": false}, "notes_on_the_results": {"notes": ["The free electrons' plasma energy is 3.26 eV (3.4 across c and 3.0 along c). The plasmon is given for light polarised across c, where the crystal conducts best. With the transitions between bands, the lowest plasmon lies at 4.91 eV, where that polarisation's ε₁ rises through zero and ε₂, with the free electrons' part, is 2.9. With such a loss a zero counts only if its width is under a fifth of its energy, and this one's width is 0.54 eV. By axis, the lowest plasmons are: 4.91 eV across c and 4.87 eV along c.", "Up to 8 eV, the mean ε₂ of the transitions between bands has a local peak of 5.8 at 5.4 eV. For light polarised across c, the ε₂ of the transitions between bands is already over 1 at 0.3 eV, the lowest energy that is looked at, so no onset is given. It is over 1 at the plasmon, so no clear window, in which it would stay under 1, opens there.", "Between 0.5 and 5 eV, a small sphere of it in water absorbs with its most prominent peak at 4.63 eV, where its cross-section for each volume is 111 μm² per μm³ and ε is −1.7 + 3.5i. The sphere's plasmon needs ε₁ near −3.5 and a small ε₂.", "From 5.15 eV to 5.26 eV, ε₁ is negative for one polarisation and positive for another. But to count as hyperbolic it has to be larger in size than ε₂ in both, and no such range is 0.05 eV wide. Within that stretch it comes nearest at 5.19 eV, where ε is 0.31 + 5.4i across c and −0.35 + 5.9i along c.", "The remaining notes are on the crystal's structure and ground state.", "The magnetic order is undecided, since the lowest states are too close to rank with confidence. DFT often gives a metal weak moments that the real one lacks, so this one's may not be real."]}, "run_times": {"this_property": ["r²SCAN single point with independent-particle optics (6 atoms, 486 k-points, 124 bands, k·p interpolation between the k-points, spin-polarised): 3.1 min on 4 vCPUs (AMD EPYC)."]}}